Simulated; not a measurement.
{"series": "Capture at the (0/-1) level of Be_Al in wurtzite AlN, alone and with a neighbouring defect", "what_changes": "the neighbour", "about": "These values are gathered from the members' own records, and the series may have further members that aren't given here. A pair of members is compared in the methods that have both. The methods disagree on it if two put it in opposite orders, each by more than any stated margin, and it's otherwise too close to tell if one is within that margin. Signs are counted likewise. A percentage is null where the mean size is within the margin. Agreement between methods doesn't show that they're right.", "quantities": [{"quantity": "the level above the valence band, in eV", "methods_and_checks": ["DFT, in supercells of 120 to 224 sites, with the screened hybrid HSE06, r²SCAN with 1/ε∞ of exact exchange (DD-r²SCAN), the middle-range hybrid HISS and plain r²SCAN. Each has its own band edges and its own curves, along the line between the two charges' minima. A small v is a vacancy. HSE06's levels passed their lab check, missing 55 measured ones, mostly in Si, Ge and GaN, by 0.13 eV on average (10% of the gap), while HISS's and r²SCAN's failed it. HSE06's differences within a host missed by 0.14 eV, nearly their own mean size, its only three in oxides were about 0.4 eV too shallow, and no gate oxide or silicon nitride was checked."], "members": [{"member": "Be_Al", "DD-r²SCAN": 1.58, "HISS": 1.52, "r²SCAN": 0.52}, {"member": "Be_Al–v_Al", "note": "Its own record has further notes.", "DD-r²SCAN": 2.13, "HISS": 2.12, "r²SCAN": 0.9}, {"member": "Be_Al–v_N", "DD-r²SCAN": 5.61, "HISS": 5.69, "r²SCAN": 4.47}, {"member": "Be_Al–Li_Al", "note": "Its own record has further notes.", "DD-r²SCAN": 1.47, "HISS": 1.39, "r²SCAN": 0.52}, {"member": "Be_Al–Be_Al", "note": "0 is never the stable charge. Its own record has further notes.", "DD-r²SCAN": 1.45, "HISS": 1.39, "r²SCAN": 0.38}, {"member": "B_Al–Be_Al", "note": "Its own record has further notes.", "DD-r²SCAN": 2.1, "HISS": 2.05, "r²SCAN": 0.98}, {"member": "Be_Al–C_N", "note": "Its own record has further notes.", "DD-r²SCAN": 2.12, "HISS": 2.17, "r²SCAN": 1.17}, {"member": "Be_Al–Ca_Al", "note": "Its own record has further notes.", "DD-r²SCAN": 1.3, "HISS": 1.4, "r²SCAN": 0.3}, {"member": "Be_Al–Sc_Al", "note": "Its own record has further notes.", "DD-r²SCAN": 1.61, "HISS": 1.55, "r²SCAN": 0.53}, {"member": "Be_Al–Ti_Al", "DD-r²SCAN": 4.43, "HISS": 4.2, "r²SCAN": 3.72}, {"member": "Be_Al–Zn_Al", "note": "Its own record has further notes.", "DD-r²SCAN": 1.42, "HISS": 1.36, "r²SCAN": 0.38}, {"member": "Be_Al–Ga_Al", "DD-r²SCAN": 1.58, "HISS": 1.52, "r²SCAN": 0.51}, {"member": "Be_Al–Y_Al", "note": "Its own record has further notes.", "DD-r²SCAN": 1.69, "HISS": 1.59, "r²SCAN": 0.74}, {"member": "Be_Al–Zr_Al", "DD-r²SCAN": 5.52, "HISS": 5.48, "r²SCAN": 4.49}, {"member": "Be_Al–Hf_Al", "DD-r²SCAN": 5.88, "HISS": 5.92, "r²SCAN": 4.78}]}, {"quantity": "the mean of the two charges' relaxation energies, in eV", "methods_and_checks": ["DFT, in supercells of 120 to 224 sites, with the screened hybrid HSE06, r²SCAN with 1/ε∞ of exact exchange (DD-r²SCAN), the middle-range hybrid HISS and plain r²SCAN. Each has its own band edges and its own curves, along the line between the two charges' minima. A small v is a vacancy. These missed their lab check: 20 in HSE06, mostly in GaN, were too large by 0.17 eV on average (53% of their mean), as an offset and not a factor, though changes within a host were good to 28%."], "members": [{"member": "Be_Al", "note": "HSE06's, DD-r²SCAN's and r²SCAN's rest on an extended curve.", "DD-r²SCAN": 1.32, "HISS": 1.39, "r²SCAN": 1.0}, {"member": "Be_Al–v_Al", "note": "Its own record has further notes. In HSE06, DD-r²SCAN and HISS Be_Al–v_Al(-1) changes its electronic state on the way to the conduction band, probably as its remaining hole hops to the carrier's atom.", "DD-r²SCAN": 0.74, "HISS": 0.82, "r²SCAN": 0.46}, {"member": "Be_Al–v_N", "DD-r²SCAN": 0.87, "HISS": 0.89, "r²SCAN": 0.8}, {"member": "Be_Al–Li_Al", "note": "Its own record has further notes.", "DD-r²SCAN": 0.84, "HISS": 0.95}, {"member": "Be_Al–Be_Al", "note": "0 is never the stable charge. Its own record has further notes. HSE06's and r²SCAN's rest on an extended curve.", "DD-r²SCAN": 1.15, "HISS": 1.3, "r²SCAN": 0.78}, {"member": "B_Al–Be_Al", "note": "Its own record has further notes. r²SCAN's rests on an extended curve.", "DD-r²SCAN": 1.36, "HISS": 1.43, "r²SCAN": 1.1}, {"member": "Be_Al–C_N", "note": "Its own record has further notes.", "DD-r²SCAN": 0.89, "HISS": 0.94, "r²SCAN": 0.75}, {"member": "Be_Al–Ca_Al", "note": "Its own record has further notes.", "DD-r²SCAN": 2.74, "HISS": 3.05, "r²SCAN": 2.05}, {"member": "Be_Al–Sc_Al", "note": "Its own record has further notes. r²SCAN's rests on an extended curve.", "DD-r²SCAN": 1.22, "HISS": 1.31, "r²SCAN": 1.0}, {"member": "Be_Al–Ti_Al", "DD-r²SCAN": 0.94, "HISS": 0.99, "r²SCAN": 0.82}, {"member": "Be_Al–Zn_Al", "note": "Its own record has further notes. HSE06's, DD-r²SCAN's, HISS's and r²SCAN's rest on an extended curve. In HSE06, DD-r²SCAN and HISS Be_Al–Zn_Al(-1) changes its electronic state on the way to the conduction band, probably as its remaining hole hops to the carrier's atom.", "DD-r²SCAN": 1.09, "HISS": 1.27, "r²SCAN": 0.58}, {"member": "Be_Al–Ga_Al", "note": "HSE06's, DD-r²SCAN's and r²SCAN's rest on an extended curve.", "DD-r²SCAN": 1.31, "HISS": 1.38, "r²SCAN": 0.99}, {"member": "Be_Al–Y_Al", "note": "Its own record has further notes.", "DD-r²SCAN": 0.86, "HISS": 0.91, "r²SCAN": 0.67}, {"member": "Be_Al–Zr_Al", "DD-r²SCAN": 0.81, "HISS": 0.83, "r²SCAN": 0.73}, {"member": "Be_Al–Hf_Al", "DD-r²SCAN": 0.95, "HISS": 0.91, "r²SCAN": 0.88}]}, {"quantity": "the classical barrier to capturing an electron, in eV, where the level is in the gap and the curves give one under 2.5", "methods_and_checks": ["DFT, in supercells of 120 to 224 sites, with the screened hybrid HSE06, r²SCAN with 1/ε∞ of exact exchange (DD-r²SCAN), the middle-range hybrid HISS and plain r²SCAN. Each has its own band edges and its own curves, along the line between the two charges' minima. A small v is a vacancy. These missed their lab check: half of 16 in HSE06 were 0.12 to 2.3 eV where the measured activation energy is under 0.09, so a high one doesn't show that the real capture is slow."], "members": [{"member": "Be_Al", "note": "HSE06's is over 2.5."}, {"member": "Be_Al–v_Al", "note": "Its own record has further notes. HSE06's is over 2.5. In HSE06 Be_Al–v_Al(-1) changes its electronic state on the way to the conduction band, probably as its remaining hole hops to the carrier's atom."}, {"member": "Be_Al–v_N", "note": "DD-r²SCAN's and HISS's rest on an extended curve.", "DD-r²SCAN": 0.01, "HISS": 0.0, "r²SCAN": 0.04}, {"member": "Be_Al–Li_Al", "note": "Its own record has further notes. HSE06's is not found, as the level stops moving. In HSE06 the carrier moves to other atoms on the way to the conduction band, and the curves follow it."}, {"member": "Be_Al–Be_Al", "note": "0 is never the stable charge. Its own record has further notes. HSE06's is over 2.5. In HSE06 the carrier moves to other atoms on the way to the conduction band, and the curves follow it."}, {"member": "B_Al–Be_Al", "note": "Its own record has further notes. HSE06's is over 2.5."}, {"member": "Be_Al–C_N", "note": "Its own record has further notes. HSE06's is over 2.5."}, {"member": "Be_Al–Ca_Al", "note": "Its own record has further notes. In HSE06, DD-r²SCAN and r²SCAN the carrier moves to other atoms on the way to the conduction band, and the curves follow it."}, {"member": "Be_Al–Sc_Al", "note": "Its own record has further notes. HSE06's is over 2.5."}, {"member": "Be_Al–Ti_Al", "r²SCAN": 0.05}, {"member": "Be_Al–Zn_Al", "note": "Its own record has further notes. HSE06's is over 2.5. In HSE06 Be_Al–Zn_Al(-1) changes its electronic state on the way to the conduction band, probably as its remaining hole hops to the carrier's atom."}, {"member": "Be_Al–Ga_Al", "note": "HSE06's is over 2.5."}, {"member": "Be_Al–Y_Al", "note": "Its own record has further notes. HSE06's is over 2.5."}, {"member": "Be_Al–Zr_Al", "note": "DD-r²SCAN's and HISS's rest on an extended curve.", "DD-r²SCAN": 0.03, "HISS": 0.03, "r²SCAN": 0.03}, {"member": "Be_Al–Hf_Al", "note": "DD-r²SCAN's rests on an extended curve.", "DD-r²SCAN": 0.0, "HISS": 0.0}]}, {"quantity": "the classical barrier to capturing a hole, in eV, where the level is in the gap and the curves give one under 2.5", "methods_and_checks": ["DFT, in supercells of 120 to 224 sites, with the screened hybrid HSE06, r²SCAN with 1/ε∞ of exact exchange (DD-r²SCAN), the middle-range hybrid HISS and plain r²SCAN. Each has its own band edges and its own curves, along the line between the two charges' minima. A small v is a vacancy. These missed their lab check: half of 16 in HSE06 were 0.12 to 2.3 eV where the measured activation energy is under 0.09, so a high one doesn't show that the real capture is slow."], "members": [{"member": "Be_Al", "note": "HSE06's, DD-r²SCAN's, HISS's and r²SCAN's rest on an extended curve.", "DD-r²SCAN": 0.03, "HISS": 0.0, "r²SCAN": 0.04}, {"member": "Be_Al–v_Al", "note": "Its own record has further notes. DD-r²SCAN's rests on an extended curve.", "DD-r²SCAN": 0.55, "HISS": 0.45}, {"member": "Be_Al–v_N", "note": "HSE06's is over 2.5."}, {"member": "Be_Al–Li_Al", "note": "Its own record has further notes. HSE06's, DD-r²SCAN's, HISS's and r²SCAN's rest on an extended curve.", "HISS": 0.07, "r²SCAN": 0.0}, {"member": "Be_Al–Be_Al", "note": "0 is never the stable charge. Its own record has further notes. HSE06's, DD-r²SCAN's, HISS's and r²SCAN's rest on an extended curve.", "DD-r²SCAN": 0.02, "HISS": 0.0, "r²SCAN": 0.05}, {"member": "B_Al–Be_Al", "note": "Its own record has further notes. HSE06's, DD-r²SCAN's, HISS's and r²SCAN's rest on an extended curve.", "HISS": 0.04, "r²SCAN": 0.0}, {"member": "Be_Al–C_N", "note": "Its own record has further notes. HSE06's, DD-r²SCAN's and HISS's rest on an extended curve.", "r²SCAN": 0.09}, {"member": "Be_Al–Ca_Al", "note": "Its own record has further notes.", "DD-r²SCAN": 0.05, "r²SCAN": 0.09}, {"member": "Be_Al–Sc_Al", "note": "Its own record has further notes. HSE06's, DD-r²SCAN's, HISS's and r²SCAN's rest on an extended curve.", "DD-r²SCAN": 0.03, "HISS": 0.0, "r²SCAN": 0.04}, {"member": "Be_Al–Ti_Al", "note": "HSE06's is over 2.5."}, {"member": "Be_Al–Zn_Al", "note": "Its own record has further notes. HSE06's, DD-r²SCAN's, HISS's and r²SCAN's rest on an extended curve.", "DD-r²SCAN": 0.02, "HISS": 0.0, "r²SCAN": 0.02}, {"member": "Be_Al–Ga_Al", "note": "HSE06's, DD-r²SCAN's, HISS's and r²SCAN's rest on an extended curve.", "DD-r²SCAN": 0.03, "HISS": 0.0, "r²SCAN": 0.04}, {"member": "Be_Al–Y_Al", "note": "Its own record has further notes. HSE06's, DD-r²SCAN's and r²SCAN's rest on an extended curve.", "r²SCAN": 0.02}, {"member": "Be_Al–Zr_Al", "note": "HSE06's is over 2.5."}, {"member": "Be_Al–Hf_Al", "note": "HSE06's is over 2.5."}]}]}